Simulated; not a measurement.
{"formula": "Nb2Fe3Ir", "space_group": "R-3m", "property": "Bader charges", "method": {"name": "r²SCAN, with Bader's analysis of the density", "program": "our DFT code", "known_error": "In our tests on over 100 crystals, our DFT code's and VASP's mean charges of an element differed by 0.01 e in the median, and by about 0.3 e at most, in perchlorates, where our DFT code's match a calculation with all the electrons."}, "notes": ["A Bader charge is not an oxidation state: in a salt it's usually smaller, and in an alloy it also counts how the atoms share the space.", "Our own script averages the atoms' charges, and gives any maximum of the density on a bond between two like atoms of a non-metal or metalloid to those atoms.", "Electrons between the atoms, as in an electride, count as an atom's unless the density has a maximum there.", "The values leave out spin–orbit coupling.", "The remaining notes are on the crystal's structure and ground state.", "r²SCAN puts the magnetic metals Cr, Fe and Co too low in energy beside many of their compounds, so one that has been made can seem unstable, most of all where that element is among its competing phases.", "r²SCAN can give a metal moments that are too large, or that the real one lacks, and can choose the wrong order."], "values": {"mean_charges_e": {"Nb": 1.01, "Fe": -0.08, "Ir": -1.78}, "mean_basin_volumes_Å3": {"Nb": 14.7, "Fe": 12.2, "Ir": 20.0}}, "structure": {"cell": {"a": 4.88, "c": 12.518}, "sites": [["Nb", "6c", 0, 0, 0.3734], ["Fe", "9d", 0.5, 0, 0.5], ["Ir", "3a", 0, 0, 0]], "relaxed_in": "r²SCAN", "starting_structure": "a calculated one from the Alexandria database"}, "ground_state": {"method": "r²SCAN", "program": "our DFT code", "energy_above_hull_meV_per_atom": 55, "magnetic_order": "antiferromagnetic"}, "run_times": {"this_property": ["Our DFT code, r²SCAN single point with Bader charges (12 atoms, 500 k-points, spin-polarised): 15 s on 16 vCPUs (AMD EPYC)."]}}